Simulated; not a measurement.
{"fragment": "NH2NH", "formula": "H3N2", "covered_by": "hfac*, 2 in the cell, or 1.3 a nm²", "abbreviations": {"hfac": "hexafluoroacetylacetonate, C5HO2F6"}, "face": "Rh(111)", "about": "Part of a network of reactions for the thermal atomic layer deposition of Rh on itself. The slab was cut from the crystal at rev-vdW-DF2's lattice (a = 3.811 Å), and is 6.6 Å thick, with its lowest 50% of atoms held. In rev-vdW-DF2's tests of this slab with Cl, CO and an adatom, a finer k-mesh than the energies' moved an energy of adsorption by up to 0.01 eV (0.6%), a wider cell (where the site was the same) by 0.04 eV (2.1%), and more held layers by 0.06 eV (3.0%), where the percentages are of those energies' mean size. The clean slab has no moment in rev-vdW-DF2, but r²SCAN+rVV10 has a magnetic state that is 3 meV an atom lower, which isn't used.", "method": "Plane-wave PAW DFT in our DFT code. rev-vdW-DF2 made the structures and vibrations, from starts that learned potentials proposed, and r²SCAN+rVV10, optB88-vdW and RPBE are single points on those structures. optB88-vdW is close kin to rev-vdW-DF2, so their agreement shows little. RPBE has no dispersion, so it binds large fragments too weakly, to the slab and to each other. A star marks what is adsorbed. Energies are electronic, with no zero-point energy unless they say so. PET-MAD ran with D3 dispersion. The slab is Rh100, with its lowest 50 atoms held, in a cell of 1.57 nm² by 25 Å, with a dipole correction. Its k-mesh is 2×2 shifted for structures and 3×3 for energies, which are extrapolated from a Gaussian smearing of 0.2 eV. Each energy had a search for lower electronic states. rev-vdW-DF2's also tested for a magnet, and the other methods have spin only where it found one. In a bond or a structure the slab's atoms are marked (s) and the layer's (l), and z is from the slab's highest atom under the layer alone. Atoms count as bonded within 1.22 times the sum of their covalent radii plus 0.1 Å, and hollows of different stacking aren't told apart. Wavenumbers are with the slab held still, so by the reduced mass the stretch of a bond to one of its atoms is too low, by up to about half where that atom is much the lighter. The layer is held still too, so the stretch of a heavy atom's bond to one of its light atoms can be several times too low. The layer's copies are spectators, and whatever the equation names is added to them. Every structure has that same count, which stay whole on the slab but are arranged anew, and its energy is taken against the layer alone, as its own search arranged it, which needn't be the lowest way. What is added can squeeze the spectators into the rest of a small cell, which can cost more than on a wide face at this coverage. Only a metal atom that is added, bare or in a complex, may bond to spectators, and not if one of its ligands is their like. Any other bond to one counts as another species, and so as another step. Whether such a layer would form, or last at a process's temperature, isn't tested here.", "the_layer_alone_in_rev-vdW-DF2": {"copies_by_their_bonds": {"C to 1 Rh (×3); O to 1 Rh; O to 2 Rh": 2}}, "known_errors": ["Against 9 binding energies of H, O and small molecules on Ru, Rh and Ir, derived from measurements, the mean absolute error was 0.33 eV (29% of the mean size) in rev-vdW-DF2, 0.49 (43%) in r²SCAN+rVV10, 0.33 (29%) in optB88-vdW and 0.29 (25%) in RPBE. In rev-vdW-DF2, all of them were too strong. RPBE's error is mostly that of NH₃ and two alkanes, which it binds too weakly or not at all. In rev-vdW-DF2, 7 differences between them of over 0.2 eV (0.61 on average) were 25% off, and 100% had the right sign. So rev-vdW-DF2 missed our pass mark (0.2 eV and 25%, with differences under 50% off and 85% right in sign). Trends between faces are barely tested. No measured case had a halogen, a precursor or a large ligand, or was on Mo or a compound.", "That check is of clean faces. Among spectators only two values were checked, water's binding among O on Ru and CO's barrier to burning among O on Rh (with 0.44 of a layer, against the measured 0.5), and the mean absolute error was 0.18 eV (20% of the mean size) in rev-vdW-DF2, 0.33 (37%) in r²SCAN+rVV10, 0.18 (21%) in optB88-vdW and 0.27 (30%) in RPBE. These are too few for a pass.", "A lower arrangement may exist. A fragment that is no step's reactant has seldom had such a start.", "Of 161 random states and tops on covered faces, a search twice as long from another seed found one lower by over 0.1 eV for 29 (18%), by 1.12 eV at most, and only a higher one for 25. It found one for 1 of the 2 that had none.", "In 14 random cases with no spin in the narrower cells, VASP's r²SCAN+rVV10 gave the saddles' heights over their two ends within 0.008 eV of this program's on average (1.0% of their mean size), and 0.04 eV at worst."], "search": "The learned potential PET-MAD relaxed 73 starts, and then 32 changes to the lowest. Another learned potential relaxed the lowest again. DFT relaxed 3 of the proposed structures.", "reaction": "2 NH3(g) → NH2NH* + 1.5 H2(g)", "its_energy_eV": {"covered": {"rev-vdW-DF2": 0.12, "r²SCAN+rVV10": 0.12, "optB88-vdW": 0.11, "RPBE": 1.15, "range": "1.04 eV, 277% of their mean size (0.01 eV without RPBE)", "signs": "agree"}, "clean": {"rev-vdW-DF2": 0.45, "r²SCAN+rVV10": 0.42, "optB88-vdW": 0.47, "RPBE": 1.5}}, "rise_from_the_clean_face_eV": {"rev-vdW-DF2": -0.33, "r²SCAN+rVV10": -0.31, "optB88-vdW": -0.36, "RPBE": -0.35, "range": "0.05 eV, 15% of their mean size (0.05 eV without RPBE)", "signs": "agree"}, "in_rev-vdW-DF2": {"bonded": "N to 2 Rh; N to 1 Rh", "bonded_on_the_clean_face": "N to 2 Rh; N to 1 Rh", "bonds_to_the_slab_Å": {"N1–Rh(s)": [2.09, 2.09], "N3–Rh(s)": [2.1]}, "own_bonds_Å": {"N1–H2": 1.03, "N1–N3": 1.44, "N3–H4": 1.03, "N3–H5": 1.03}, "bader_charge_e": -0.05, "bader_charges_e": {"N1": -0.64, "H2": 0.39, "N3": -0.66, "H4": 0.42, "H5": 0.42}, "work_function_eV": {"the_layer_alone": 5.93, "with_it": 5.49}, "wavenumbers_cm-1": "223 224 343 413 482 644 694 905 1034 1167 1273 1564 3277 3315 3366", "to_the_nearest_spectators_Å": ["H5–F(l) 2.20", "H4–F(l) 2.20"], "structure_Å": "N1 0.00 0.00 1.43; H2 0.00 0.61 2.26; N3 0.00 -1.40 1.77; H4 0.85 -1.69 2.28; H5 -0.85 -1.69 2.27; Rh(s) -1.33 0.33 -0.14; Rh(s) 1.33 0.33 -0.15; Rh(s) 0.00 -2.05 -0.23; F(l) -3.01 -1.87 2.66; F(l) 3.01 -1.86 2.65"}, "notes": ["Some of the clean face's values are from a cell of another width."], "run_times": ["a search for a fragment's layers with the learned potential PET-MAD (184 atoms): 4,902 s on 16 vCPUs (AMD EPYC).", "anneals by molecular dynamics, and relaxations with a learned potential, and not DFT (128 atoms): 99 s on one shared H100.", "relaxations with a learned potential, and not DFT, 2 runs (128 to 133 atoms): 1 to 2 s each on one shared H100.", "rev-vdW-DF2 relaxation of a slab in our DFT code, 7 runs (128 to 133 atoms): 221 to 428 s each on 16 vCPUs (AMD EPYC, Intel Xeon).", "rev-vdW-DF2 single point on a slab in our DFT code, with a search for lower electronic states, 4 runs (128 to 133 atoms): 104 to 2,424 s each on 16 vCPUs (AMD EPYC, Intel Xeon).", "a search for a fragment's poses with the learned potential PET-MAD (105 atoms): 168 s on 16 vCPUs (AMD EPYC).", "a search for a fragment's poses among spectators with the learned potential PET-MAD (133 atoms): 692 s on 16 vCPUs (Intel Xeon).", "r²SCAN+rVV10 single point on a slab in our DFT code, with a search for lower electronic states, 2 runs (128 to 133 atoms): 394 to 762 s each on 16 vCPUs (AMD EPYC, Intel Xeon).", "optB88-vdW single point on a slab in our DFT code, with a search for lower electronic states, 2 runs (128 to 133 atoms): 275 to 548 s each on 16 vCPUs (Intel Xeon).", "RPBE single point on a slab in our DFT code, with a search for lower electronic states, 2 runs (128 to 133 atoms): 91 to 93 s each on 16 vCPUs (AMD EPYC).", "rev-vdW-DF2 force constants of an adsorbate by finite differences in our DFT code (133 atoms): 2,634 s on 16 vCPUs (Intel Xeon)."]}